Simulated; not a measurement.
{"step": "Ta(C2H5)Br4* + H* → TaBr4* + C2H6*", "face": "Al₃Ta(110)", "about": "Part of a network of reactions for the thermal atomic layer deposition of Al3Ta on itself. The slab was cut from the crystal at rev-vdW-DF2's lattice (a = 3.846, c = 8.550 Å), and is 8.1 Å thick, with its lowest 57% of atoms held and Al outermost. In rev-vdW-DF2 it had the lowest surface energy of 23 endings of 9 low-index faces that aren't polar, each in its smallest cell, at chemical potentials midway between those of the film's equilibria with its two neighbouring solids. In rev-vdW-DF2's tests of this slab with Cl, CO and an adatom, a finer k-mesh than the energies' moved an energy of adsorption by up to 0.01 eV (0.7%), a wider cell (where the site was the same) by 0.01 eV (0.6%), and more held layers by 0.04 eV (2.3%), where the percentages are of those energies' mean size.", "method": "Plane-wave PAW DFT in our DFT code. rev-vdW-DF2 made the structures and vibrations, from starts that learned potentials proposed, and r²SCAN+rVV10, optB88-vdW and RPBE are single points on those structures. optB88-vdW is close kin to rev-vdW-DF2, so their agreement shows little, and RPBE has no dispersion, so it binds large fragments too weakly. A star marks what is adsorbed. Each fragment is alone in its cell on a clean face, where a film that grows is crowded and rough. Energies are electronic, with no zero-point energy unless they say so. The slab is Al66Ta18, with its lowest 48 atoms held, in a cell of 1.40 nm² by 27.5 Å, with a dipole correction. Its k-mesh is 2×2 shifted for structures and 3×3 for energies, which are extrapolated from a Gaussian smearing of 0.2 eV. Each energy had a search for lower electronic states. rev-vdW-DF2's also tested for a magnet, and the other methods have spin only where it found one. Wavenumbers are with the slab held still, so by the reduced mass the stretch of a bond to one of its atoms is too low, by up to about half where that atom is much the lighter. Reactants and products are each at their lowest found, and apart, from runs that aren't among those timed here. Atoms count as bonded within 1.22 times the sum of their covalent radii plus 0.1 Å, and hollows of different stacking aren't told apart.", "search": "The learned potential PET-MAD began 18 scans and 40 guesses with the bonds half made, and refined the lowest, which it also tried at 24 other places. Another learned potential climbed from 32 copies of the lowest tops. DFT tried 4 of the lowest paths, and a lower one may exist. Moves between sites and conformers are taken to be faster than the step. One calculator jumped between all these structures, which is the likely cause of any warning on its trajectory's energy.", "known_errors": ["Against 15 barriers of small molecules on Ru, Rh, Ir and NiAl, derived from measurements (three are those of functionals that match molecular beams, one of them RPBE), the mean absolute error was 0.41 eV (46% of the mean size) in rev-vdW-DF2, 0.50 (55%) in r²SCAN+rVV10, 0.35 (39%) in optB88-vdW and 0.16 (18%) in RPBE. On average rev-vdW-DF2 put the 7 from the gas 0.56 eV (77%) too low, the 5 splittings on the surface 0.29 eV (31%) too low and the 3 recombinations 0.28 eV (22%) too high. In rev-vdW-DF2, 29 differences between them of over 0.2 eV (0.87 on average) were 58% off, and 86% had the right sign. So rev-vdW-DF2 missed our pass mark (0.2 eV and 25%, with differences under 50% off and 85% right in sign). RPBE met it. Trends between faces are barely tested. No measured case had a halogen, a precursor or a large ligand, or was on Mo or a silicide.", "In all 26 whole reactions that were checked against tabulated enthalpies (of metal halides, carbonyls and RuO₄), all four methods put the way from the gaseous precursor to the film too far uphill, by a mean 1.6 to 1.9 eV a molecule (47% to 57% of the mean size). Their spread doesn't show this error, and how it's shared among the steps is unknown.", "A random 162 steps were searched again on PET-MAD alone, about three times as hard and from another seed. In rev-vdW-DF2 its top was over 0.1 eV lower (about 14% of a typical barrier) in 24, and that much higher in 11. Only 10 of the lower ones were converged saddles that lead to the products, and those were at most 0.5 eV lower.", "As a test of the program alone, VASP made r²SCAN+rVV10 single points on the same structures for 1099 steps of smaller fragments without spin. Its barriers differed from our DFT code's by a mean 0.004 eV (0.6% of their mean size), and by at most 0.03."], "outcome": "The top is a saddle that was converged on DFT's forces, with a negative curvature along its mode. DFT relaxations from its two sides gave the structures before and after it. Those could stop at 0.05 eV/Å, so either may be a shelf and no true minimum.", "top_above_the_reactants_eV": {"rev-vdW-DF2": 0.25, "r²SCAN+rVV10": 0.42, "optB88-vdW": 0.3, "RPBE": 0.38, "range": "0.17 eV, 50% of their mean size (0.17 eV without RPBE)"}, "reaction_energy_eV": {"rev-vdW-DF2": -1.59, "r²SCAN+rVV10": -1.44, "optB88-vdW": -1.55, "RPBE": -1.82, "range": "0.38 eV, 24% of their mean size (0.15 eV without RPBE)", "signs": "agree"}, "rates": {"about": "By transition-state theory, at kT/h over the highest in free energy of the top and the two sides, with no tunnelling, diffusion or count of equivalent paths. Where two fragments meet, a constant is per site, and is to be multiplied by both coverages. The adsorbate's atoms vibrate harmonically on a rigid slab, with imaginary modes and those under 50 cm⁻¹ raised to that, which understates the entropy of what is loosely bound.", "°C": [200, 300, 400], "forward": {"rev-vdW-DF2_zero_point_change_to_the_top_eV": 0.01, "rev-vdW-DF2_prefactor_over_the_top_at_300_°C_per_s": "8.1e+12", "log10_rate_constant_per_s": {"rev-vdW-DF2": [10.1, 10.6, 11.0], "r²SCAN+rVV10": [8.3, 9.2, 9.7], "optB88-vdW": [9.5, 10.1, 10.6], "RPBE": [8.7, 9.5, 10.0], "range": [1.8, 1.4, 1.3], "range_without_RPBE": [1.8, 1.4, 1.3]}}, "backward": {"rev-vdW-DF2_zero_point_change_to_the_top_eV": -0.1, "rev-vdW-DF2_prefactor_over_the_top_at_300_°C_per_s": "2.8e+10", "log10_rate_constant_per_s": {"rev-vdW-DF2": [-8.0, -4.8, -2.6], "r²SCAN+rVV10": [-8.2, -5.0, -2.7], "optB88-vdW": [-8.2, -5.0, -2.7], "RPBE": [-11.8, -8.0, -5.3], "range": [3.8, 3.2, 2.7], "range_without_RPBE": [0.2, 0.2, 0.1]}}}, "in_rev-vdW-DF2": {"apart": {"Ta(C2H5)Br4*": "Ta to 4 Al and 1 Ta; Br to 1 Al (×4)", "H*": "H to 2 Al", "TaBr4*": "Ta to 4 Al and 1 Ta; Br to 1 Al (×4)", "C2H6*": "no bond to the slab"}, "along_the_path": {"before": {"eV_against_the_top_on_the_structures_mesh": -0.58, "parting_Ta1–C6_Å": 2.25, "forming_C6–H13_Å": 2.27, "bonded": "Ta to 3 Al and 1 Ta; Br to 1 Al (×3); H to 1 Al"}, "top": {"eV_against_the_top_on_the_structures_mesh": 0.0, "parting_Ta1–C6_Å": 2.51, "forming_C6–H13_Å": 1.41, "bonded": "Ta to 4 Al and 1 Ta; Br to 1 Al (×3)"}, "after": {"eV_against_the_top_on_the_structures_mesh": -1.9, "parting_Ta1–C6_Å": 5.74, "forming_C6–H13_Å": 1.1, "bonded": "Ta to 4 Al and 1 Ta; Br to 1 Al (×4)"}}, "at_the_top": {"bonds_to_the_slab_Å": {"Ta1–Al(s)": [2.85, 3.1, 3.22, 3.35], "Ta1–Ta(s)": [3.04], "Br3–Al(s)": [2.49], "Br4–Al(s)": [2.41], "Br5–Al(s)": [2.43]}, "own_bonds_Å": {"Ta1–Br2": 2.62, "Ta1–Br3": 2.82, "Ta1–Br4": 2.77, "Ta1–Br5": 2.75, "Ta1–C6": 2.51, "C6–C9": 1.53, "Ta1–H13": 1.83}, "bader_charge_e": -1.81, "bader_charges_e": {"Ta1": 1.31, "Br2": -0.53, "Br3": -0.7, "Br4": -0.69, "Br5": -0.69, "C6": -0.22, "C9": 0.02}, "work_function_eV": {"clean": 4.01, "with_it": 4.85}, "d_band_centre_of_the_bonded_atoms_when_clean_eV": 0.47, "largest_move_of_a_slab_atom_Å": 0.14, "wavenumbers_cm-1": "740i 26 35 41 49 76 82 92 98 102 107 118 138 142 151 167 177 180 194 269 305 355 652 805 949 962 1029 1153 1211 1352 1375 1424 1442 1785 2901 2913 2973 3014 3049", "structure_Å": "Ta1 0.00 0.00 1.86; Br2 -0.12 -0.08 4.47; Br3 -2.42 1.35 2.36; Br4 -1.54 -2.22 2.47; Br5 0.86 2.53 2.49; C6 2.38 -0.33 2.57; H7 3.03 0.00 1.73; H8 2.28 0.50 3.27; C9 2.96 -1.53 3.31; H10 3.97 -1.29 3.69; H11 2.33 -1.80 4.16; H12 3.06 -2.43 2.66; H13 1.44 -1.14 1.90; Ta(s) -0.37 0.14 -1.16; Al(s) -1.79 2.23 0.11; Al(s) 1.00 -2.03 0.13; Al(s) 1.02 2.32 0.08; Al(s) -1.79 -2.01 0.08"}}, "notes_on_the_results": {"doubts": ["The minimum just before the top, with the reactants side by side, lies 0.33 eV below them apart, so the barrier from there is that much higher."]}, "run_times": ["a search for a fragment's poses with the learned potential PET-MAD (96 atoms): 1,736 s on 16 vCPUs (Intel Xeon).", "a search for a step's saddles with the learned potential PET-MAD (97 atoms): 2,627 s on 16 vCPUs (AMD EPYC).", "rev-vdW-DF2 search for a saddle and its ends in our DFT code, with the learned potential PET-MAD choosing the steps, 2 runs (97 atoms): 668 to 1,330 s each on 16 vCPUs (AMD EPYC).", "rev-vdW-DF2 relaxation of a slab in our DFT code (84 atoms): 35 s on 16 vCPUs (AMD EPYC).", "rev-vdW-DF2 single point on a slab in our DFT code, with a search for lower electronic states, 3 runs (84 to 97 atoms): 17 to 232 s each on 16 vCPUs (AMD EPYC).", "r²SCAN+rVV10 single point on a slab in our DFT code, with a search for lower electronic states, 2 runs (84 to 97 atoms): 101 to 252 s each on 16 vCPUs (AMD EPYC, Intel Xeon).", "optB88-vdW single point on a slab in our DFT code, with a search for lower electronic states, 2 runs (84 to 97 atoms): 38 to 71 s each on 16 vCPUs (AMD EPYC).", "RPBE single point on a slab in our DFT code, with a search for lower electronic states, 2 runs (84 to 97 atoms): 43 to 232 s each on 16 vCPUs (AMD EPYC, Intel Xeon).", "searches for saddles and their ends with a learned potential, and not DFT (97 atoms): 31 s on one shared H100.", "rev-vdW-DF2 force constants of an adsorbate by finite differences in our DFT code, 3 runs (97 atoms): 731 to 983 s each on 16 vCPUs (Intel Xeon)."]}